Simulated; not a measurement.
{"formula": "C24H22K2O12P4", "space_group": "P-1", "property": "band gap", "method": {"name": "HSE06, without phonons or spin–orbit coupling, but for the values that name the coupling", "program": "dft", "known_error": "In our tests on 150 semiconductors to which it gave 1 to 4 eV, HSE06 missed the measured gap by 0.3 eV on average, and was up to about 1 eV too narrow in ionic ones."}, "notes": ["Coordinates of k are in the reciprocal axes of the conventional cell."], "structure": {"cell": {"a": 5.765, "b": 7.653, "c": 14.987, "alpha": 78.55, "beta": 88.96, "gamma": 86.38}, "sites": [["K", "2i", 0.2286, 0.2968, 0.0004], ["H", "2i", 0.0023, 0.0421, 0.6868], ["H", "2i", 0.0699, 0.9092, 0.1183], ["H", "2i", 0.0961, 0.5081, 0.7635], ["H", "2i", 0.1228, 0.1171, 0.5281], ["H", "2i", 0.2369, 0.5879, 0.6084], ["H", "2i", 0.2192, 0.1736, 0.4026], ["H", "2i", 0.3488, 0.6494, 0.4846], ["H", "2i", 0.3377, 0.2409, 0.2445], ["H", "2i", 0.4313, 0.5778, 0.8812], ["H", "2i", 0.4506, 0.0525, 0.8787], ["H", "2i", 0.4888, 0.7266, 0.3283], ["C", "2i", 0.0029, 0.5254, 0.291], ["C", "2i", 0.0436, 0.5232, 0.4525], ["C", "2i", 0.0771, 0.5194, 0.6202], ["C", "2i", 0.1729, 0.9947, 0.6668], ["C", "2i", 0.2082, 0.6137, 0.2711], ["C", "2i", 0.2489, 0.6125, 0.4315], ["C", "2i", 0.2427, 0.0365, 0.5764], ["C", "2i", 0.33, 0.657, 0.3425], ["C", "2i", 0.3216, 0.8934, 0.7323], ["C", "2i", 0.3905, 0.1245, 0.385], ["C", "2i", 0.458, 0.1647, 0.2945], ["C", "2i", 0.4624, 0.9776, 0.5482], ["P", "2i", 0.2354, 0.8415, 0.8494], ["P", "2i", 0.3101, 0.6696, 0.1556], ["O", "2i", -0.0106, 0.9083, 0.8611], ["O", "2i", 0.1085, 0.7892, 0.0999], ["O", "2i", 0.2599, 0.6347, 0.8836], ["O", "2i", 0.34, 0.5032, 0.1147], ["O", "2i", 0.4194, 0.916, 0.9046], ["O", "2i", 0.4695, 0.2326, 0.8464]], "relaxed_in": "r²SCAN+rVV10", "starting_structure": "a measured one from the Crystallography Open Database"}, "values": {"band_gap_eV": 3.92, "gap_type": "direct", "valence_top_at": "zone-boundary point k = (0.5, 0.5, 0.5)", "conduction_bottom_at": "zone-boundary point k = (0.5, 0.5, 0.5)", "least_direct_gap_eV": 3.92, "band_gap_with_spin_orbit_eV": 3.92}, "ground_state": {"method": "r²SCAN+rVV10", "program": "dft", "energy_above_hull_meV_per_atom": 110, "band_gap_eV": 3.25, "magnetic_order": "none"}, "notes_on_the_results": {"notes": ["The valence bands are as high at the zone-boundary point k = (0.5, 0.5, 0), to within 0.01 eV.", "The conduction bands are as low at the zone-boundary point k = (0.5, 0, 0.5), to within 0.01 eV.", "Spin–orbit coupling doesn't change the gap in r²SCAN on this structure, and so is taken not to change HSE06's."]}, "run_times": {"this_property": ["HSE06 single point with band energies (64 atoms, 8 k-points, bands at 4 k-points): 34 s on 32 vCPUs (AMD EPYC).", "r²SCAN single point, 2 runs (64 atoms): 11 s (18 k-points) and 28 s (64 k-points) on 16 vCPUs (AMD EPYC).", "r²SCAN single point with band energies, 2 runs (64 atoms, 18 k-points): 25 s (bands at 46 k-points) and 35 s (bands at 70 k-points) on 16 vCPUs (AMD EPYC).", "r²SCAN+SOC single point with band energies (64 atoms, 18 k-points, with a search for the band edges over many further k-points): 52 s on 16 vCPUs (AMD EPYC).", "Together these used 58 vCPU-minutes.", "Of these, the runs added for a study of the band edges with spin–orbit coupling (methods run: r²SCAN, r²SCAN+SOC) used 40 vCPU-minutes.", "A calculation may also rest on runs that weren't added for it."]}}